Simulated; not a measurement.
{"formula": "Cd5(BO3)3F", "space_group": "Cm", "property": "quasiparticle band gap", "method": {"name": "G₀W₀ from r²SCAN, without phonons or spin–orbit coupling, but for the values that name the coupling", "program": "dft", "known_error": "In our tests on 25 oxides such as SnO₂, CaO and LaAlO₃, G₀W₀ from r²SCAN missed 12 measured band gaps by 0.4 eV on average, either way, and lay 0.3 above 13 edges of absorption."}, "notes": ["For the gap with spin–orbit coupling, each band edge is moved as the coupling moves it in r²SCAN.", "Excitons absorb light below this gap: by some tens of meV in a covalent semiconductor, by up to several tenths of an eV in an oxide, and by 1 to 4 eV where molecular ions or separate groups, such as NO₂⁻ or VO₄³⁻, hold them.", "The DFT code gives the quasiparticle levels, and our own scripts extrapolate them in plane waves and k-points and interpolate them onto a denser mesh of k-points.", "Coordinates of k are in the reciprocal axes of the conventional cell."], "values": {"band_gap_eV": 4.0, "gap_type": "indirect", "valence_top_at": "near k = (0.05, 0.92, 0.28)", "conduction_bottom_at": "Γ", "least_direct_gap_eV": 4.1, "least_direct_gap_at": "Γ", "numerical_error_eV": 0.09, "quasiparticle_weight_at_valence_top": 0.78, "quasiparticle_weight_at_conduction_bottom": 0.85, "gap_between_the_same_states_in_r²SCAN_eV": 2.26, "gap_between_the_same_states_with_bare_exchange_eV": 11.5, "band_gap_with_spin_orbit_eV": 4.0, "least_direct_gap_with_spin_orbit_eV": 4.09}, "structure": {"cell": {"a": 8.039, "b": 15.888, "c": 3.431, "beta": 99.59}, "sites": [["Cd", "2a", 0, 0, 0], ["Cd", "4b", 0.1076, 0.3813, 0.2874], ["Cd", "4b", 0.2296, 0.1765, 0.6274], ["B", "2a", 0.3512, 0, 0.6775], ["B", "4b", 0.4106, 0.3032, 0.0453], ["O", "2a", 0.1794, 0, 0.5796], ["O", "4b", 0.0497, 0.1448, 0.0613], ["O", "4b", 0.2552, 0.3263, 0.8391], ["O", "4b", 0.4215, 0.2273, 0.2394], ["O", "4b", 0.4373, 0.0753, 0.7259], ["F", "2a", 0.7947, 0, 0.395]], "relaxed_in": "r²SCAN", "starting_structure": "a measured one from the Crystallography Open Database"}, "ground_state": {"method": "r²SCAN", "program": "dft", "energy_above_hull_meV_per_atom": 1, "band_gap_eV": 2.26, "magnetic_order": "none"}, "notes_on_the_results": {"notes": ["On 32 k-points, with the screening and the empty bands cut off at 100 eV, G₀W₀'s gap is an unconverged 3.49 eV. Extrapolating the mesh, from 16 and 32 points, changes that by −0.01 eV. Extrapolating the basis, by runs with harder PAW files and cutoffs of up to 260 eV on a coarser mesh, and by a remainder that is fitted to higher cutoffs in small cells, changes it by +0.52 eV. The numerical error is about ±0.09 eV, mostly from the basis.", "Spin–orbit coupling changes r²SCAN's gap by under 0.02 eV."]}, "run_times": {"this_property": ["G₀W₀@r²SCAN quasiparticle energies with their ground state, 4 runs (18 atoms): from 17 s (3 k-points, 576 bands, 100 eV screening cutoff) to 1.9 min (16 k-points, 576 bands, 100 eV screening cutoff) on 4 vCPUs (Intel Xeon), summing to 4.7 min.", "G₀W₀@r²SCAN quasiparticle energies with their ground state, 2 runs (18 atoms): 89 s (32 k-points, 576 bands, 100 eV screening cutoff) and 1.8 min (3 k-points, 2,142 bands, 260 eV screening cutoff) on 16 vCPUs (Intel Xeon).", "r²SCAN single point with band energies, 2 runs (18 atoms, 48 k-points): 17 s (bands at 2 k-points) and 19 s (bands at 10 k-points) on 4 vCPUs (Intel Xeon).", "r²SCAN+SOC single point with band energies (18 atoms, 48 k-points, with a search for the band edges over many further k-points): 29 s on 16 vCPUs (Intel Xeon).", "Together these used 82 vCPU-minutes."]}}